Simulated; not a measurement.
{"material": "amorphous Hf₇₁Ta₁₂Al₁₀Zr₇ oxide", "nominal_atomic_percent": {"Al": 3.32, "Hf": 23.59, "O": 66.78, "Ta": 3.99, "Zr": 2.33}, "how_its_cells_were_made": "The learned potential PET-MAD-S 1.6 cooled 6 melts of about 100 atoms (starting temperature 4200 to 4500 K) at 93 to 98 K/ps, with its pressure corrected to DFT's, to 45% of their starting temperature, and then to 300 K in a few ps. VASP, in r²SCAN+rVV10 without spin, then relaxed each glass's atoms and volume at 0 K. Springs kept the hot anions from pairing. So fast a quench leaves more disorder than a real glass has, and the composition may really crystallise or unmix.", "cell": "Number 2 of 6. One cell's values scatter about the glass's.", "atoms_in_the_cell": {"Al": 2, "Hf": 24, "O": 67, "Ta": 4, "Zr": 3}, "structure": {"method": "A learned potential's quench, last relaxed in r²SCAN+rVV10 by our DFT code.", "cubic_cell_side_angstrom": 10.786, "positions_angstrom": {"Al": [[7.65, 7.24, 9.89], [6.41, 9.81, 8.63]], "Hf": [[1.89, 8.5, 10.1], [10.73, 5.86, 6.02], [2.3, 7.71, 6.95], [9.25, 10.27, 10.14], [6.73, 10.14, 5.28], [1.44, 7.77, 2.98], [4.46, 7.88, 4.11], [9.5, 2.89, 0.06], [2.87, 5.49, 9.06], [7.64, 1.04, 2.33], [4.3, 4.73, 6.19], [8.87, 1.4, 7.52], [10.26, 4.06, 2.91], [5.04, 7.65, 0.38], [0.64, 0.79, 2.91], [3.43, 10.74, 5.12], [2.31, 2.11, 0.43], [4.13, 10.35, 1.92], [1.32, 2.43, 5.79], [9.1, 8.55, 7.07], [7.17, 4.59, 1.45], [6.15, 1.46, 10.46], [4.22, 1.61, 7.82], [7.69, 6.26, 4.69]], "O": [[0.35, 2.34, 1.25], [2.52, 0.75, 6.89], [10.03, 1.51, 9.41], [7.75, 1.1, 5.86], [0.94, 7.65, 1.03], [10.77, 1.51, 6.89], [7.35, 6.02, 8.7], [2.09, 5.68, 7.2], [0.51, 2.69, 3.89], [8.27, 1.11, 0.39], [7.13, 4.75, 3.44], [4.64, 5.08, 8.18], [3.33, 7.47, 8.73], [2.09, 0.38, 1.55], [3.31, 8.86, 5.71], [3.04, 3.17, 6.59], [7.58, 3.55, 10.26], [10.6, 4.36, 9.98], [6.2, 8.48, 9.8], [2.84, 3.28, 2.34], [6.39, 1.82, 3.79], [5.1, 0.18, 9.06], [2.4, 1.56, 9.32], [2.52, 4.13, 10.67], [4.76, 3.67, 4.41], [7.38, 10.05, 3.33], [1.13, 6.6, 9.59], [3.57, 6.31, 0.16], [8.49, 8.67, 9.09], [9.27, 6.97, 10.59], [5.55, 2.92, 6.85], [8.81, 9.31, 5.23], [6.95, 9.23, 7.07], [3.19, 6.55, 2.84], [8.7, 2.91, 2.21], [9.47, 0.56, 3.07], [0.94, 5.27, 1.97], [6.48, 5.03, 6.01], [3.89, 1.12, 3.39], [6.04, 0.05, 1.23], [2.87, 9.14, 3.21], [6.36, 7.75, 4.74], [8.96, 9.43, 1.19], [5.04, 9.9, 4.12], [7.56, 0.44, 8.94], [0.23, 9.39, 3.2], [8.11, 3.25, 7.3], [1.57, 0.6, 4.63], [3.54, 9.16, 0.27], [9.86, 10.28, 7.87], [4.21, 1.61, 0.85], [0.32, 4.0, 6.33], [0.22, 7.72, 7.02], [3.88, 6.48, 5.47], [6.33, 2.65, 1.5], [1.87, 9.34, 8.2], [9.25, 4.95, 1.27], [0.48, 10.02, 10.17], [1.06, 6.83, 4.68], [4.89, 4.59, 1.8], [9.58, 5.07, 4.43], [5.22, 2.78, 9.3], [5.16, 8.34, 2.15], [8.83, 6.63, 6.33], [6.68, 6.36, 0.51], [8.77, 7.35, 3.24], [5.04, 0.45, 6.29]], "Ta": [[9.08, 9.18, 3.09], [3.04, 5.07, 1.62], [10.69, 5.97, 0.22], [4.77, 2.7, 2.77]], "Zr": [[6.84, 3.04, 5.39], [1.0, 0.35, 8.33], [6.64, 4.28, 8.41]]}}, "density": {"method": "The volume that VASP's r²SCAN+rVV10 gave after the learned potential's quench.", "known_error": "It was 4% from the measured density (root mean square) in 45 oxide glasses and dense films.", "g_per_cm3": 8.48}, "thermal_conductivity": {"method": "Calculated by the harmonic theory of Allen and Feldman, in r²SCAN+rVV10 without spin, by our plane-wave PAW DFT code. That relaxed the cell's atoms again at its volume, to 0.003 eV/Å, and found its force constants by perturbation theory, at 500 eV and Γ. They were interpolated to 4×4×4 wavevectors, with the long-ranged forces of the Born charges. A mode's diffusivity sums its couplings to the others by the heat flux, and we gave that sum's delta function a Gaussian's standard deviation of 1.1 meV, which is four spacings of the lower half of the modes. The modes have Bose–Einstein statistics, and the structure is frozen at every temperature. Anharmonicity, the long free paths of sound waves, any electrons' heat and a film's interfaces are left out.", "known_error": "It usually reads low, and it failed its check on films. For about 55 bulk oxide glasses at room temperature, it gave a median 0.8 of the measured value, and 0.65 to 1.1 for eight in ten. About a quarter of those were measured as diffusivities, which we multiplied by our own heat capacities. For 19 oxide and nitride films the median was 0.8 too, but that range was 0.5 to 1.6, and it predicted the changes between one laboratory's films no better than assuming none. In–Zn and In–Ga–Zn oxides read 0.45 to 0.75, and no oxide of Hf or Zr could be checked. Other temperatures are nearly unchecked, and the cold values can be much lower still, as Si₃N₄'s was at 100 K.", "at_300_k_w_per_m_k": 0.843, "along_x_y_and_z_at_300_k_w_per_m_k": [0.859, 0.851, 0.819], "by_temperature_w_per_m_k": {"100 K": 0.404, "150 K": 0.562, "200 K": 0.685, "250 K": 0.776, "300 K": 0.843, "400 K": 0.927, "500 K": 0.975, "600 K": 1.0}}, "dielectric_response": {"method": "Perturbation theory in r²SCAN+rVV10 by our DFT code, on a shifted 2×2×2 mesh, with the ions' part from the harmonic modes at Γ. One soft mode can dominate that part in a cell.", "known_error": "These weren't themselves checked against measurements. In 356 oxide cells both constants were a median 2% above those of a method in VASP, whose static constant erred by about 25% against measured oxides. That one was 1.6 to 1.8 times too high for five of nine films with much La or Zr, and only 0.4 to 0.6 of the four highest measured constants, those of Nb₂O₅, SrTa₂O₆, LaLuO₃ and a bismuth borate.", "electronic_dielectric_constant": 4.28, "static_dielectric_constant": 19.9, "mean_born_charges_e": {"Al": 3.31, "Hf": 4.99, "O": -2.45, "Ta": 5.75, "Zr": 4.92}}, "run_times": ["r²SCAN+rVV10 relaxation, perturbation theory with a field and Allen–Feldman sums in our DFT code (100 atoms): 715 s on 16 vCPUs (AMD EPYC)."]}